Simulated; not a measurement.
{"formula": "PdF5", "space_group": "C2/c", "property": "electronic permittivity and Born charges", "method": {"name": "HSE06 perturbation theory, with the ions held, on the structure from r²SCAN+rVV10, in its magnetic order", "program": "dft", "known_error": "In our tests of HSE06 on 15 magnetic insulators, beside four in which it gave no value or didn't finish, the electronic permittivity was typically 6% from the measured one, and no crystal's mean error was much over 10%, except in two compounds of Eu, whose values were 20 and 51% too high, but no tested crystal was made of layers or chains or had a moment on a 4d or 5d metal."}, "notes": ["The indices and the reflectance, at normal incidence, hold well below the gap and above the vibrations, and the polarisability is by Clausius and Mossotti's relation. A single permittivity is a mean over directions, and the single index and the reflectance follow from the mean electronic permittivity. The principal indices are listed lowest first, and the birefringence is their spread.", "Tensors have x along a and y in the plane of a and b, and a Born tensor is that of the atom at its site's listed position, with a row for each direction of the field. An element's sites are numbered in the structure's order.", "The structure's stability wasn't tested in HSE06.", "The remaining notes are on the crystal's structure and ground state.", "Without a U, the gap in r²SCAN+rVV10 of a compound with moments on an open d shell can be several times too narrow.", "r²SCAN+rVV10 can choose the wrong magnetic order, or give one to a crystal that really has none."], "caution": "Some of these results are doubtful; see the notes after them.", "values": {"electronic_permittivity": 4.5, "refractive_index": 2.12, "principal_refractive_indices": [2.05, 2.076, 2.236], "birefringence": 0.186, "reflectance_below_the_gap": 0.129, "electronic_polarisability_Å3_per_formula_unit": 9.34, "electronic_permittivity_tensor": [[4.88, 0, 0.26], [0, 4.2, 0], [0.26, 0, 4.43]], "born_charges_e": [{"site": "Pd", "mean": 4.13, "tensor": [[4.32, 0.23, -0.15], [0.51, 3.54, -0.02], [-0.19, 0.2, 4.52]]}, {"site": "F1", "mean": -1.07, "tensor": [[-0.55, 0, 0.97], [0, -0.18, 0], [0.93, 0, -2.5]]}, {"site": "F2", "mean": -0.8, "tensor": [[-0.87, -0.4, -0.11], [-0.34, -1.01, 0.04], [-0.05, 0.31, -0.53]]}, {"site": "F3", "mean": -0.72, "tensor": [[-1.02, -0.02, -0.3], [-0.05, -0.67, -0.16], [-0.32, -0.26, -0.49]]}]}, "structure": {"cell": {"a": 9.327, "b": 4.782, "c": 7.022, "beta": 112.01}, "sites": [["Pd", "4a", 0, 0, 0], ["F", "4e", 0, 0.1798, 0.25], ["F", "8f", 0.0941, 0.319, 0.9497], ["F", "8f", 0.1934, 0.1514, 0.6448]], "relaxed_in": "r²SCAN+rVV10", "starting_structure": "a calculated one from the Alexandria database"}, "ground_state": {"method": "r²SCAN+rVV10", "program": "dft", "energy_above_hull_meV_per_atom": 34, "magnetic_order": "ferromagnetic"}, "notes_on_the_results": {"notes": ["Where the gap without exact exchange is narrow or closed, as it is here, HSE06's electronic permittivity can be far off."]}, "run_times": {"this_property": ["HSE06 single point (12 atoms, 72 k-points, spin-polarised): 23 s on 16 vCPUs (AMD EPYC).", "HSE06 DFPT permittivity and Born charges with their ground state (12 atoms, 72 k-points, further k-points of its own for the field's response, spin-polarised): 8.5 min on 32 vCPUs (Intel Xeon).", "Together these used 4.7 vCPU-hours."]}}